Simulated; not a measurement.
{"formula": "Y3ScGa12", "space_group": "P4/mmm", "property": "relaxed structure and formation energy", "method": {"name": "r²SCAN", "program": "dft", "known_error": "On alloys and other crystals with few anions or none in our tests, it missed measured formation enthalpies by 0.05 eV per atom and volumes by 1.5% on average. Its competing phases and elements may have used any of our builds. Put on one zero, their energies agreed within 0.13 meV per atom in nine of ten, but about one magnetic run in fifty ended in another state."}, "notes": ["A learned potential took the relaxation's first steps, and DFT finished it. No distortion of lower symmetry was looked for, except any that an order of spins or orbitals brings, so the crystal may be unstable against one.", "The hull is built from a list of measured and predicted phases of these elements, in the same method. Most of those were relaxed by a learned potential and then loosely by DFT, which in a few left the potential's cell as it was.", "In our tests the cohesive energies of 22 transition metals missed by 0.4 eV per atom on average, and a compound carries its elements' errors in proportion.", "The states at the Fermi level are averaged over about 0.1 eV.", "A label such as Y1 counts that element's sites, in the structure's order.", "The formation energy is relative to hcp Y (ferromagnetic in r²SCAN, unlike the real metal; the moments lower that metal by about 40 meV per Y atom), hcp Sc (ferromagnetic in r²SCAN, unlike the real metal; the moments lower that metal by about 40 meV per Sc atom) and α-Ga.", "Our list of phases has no other structure of this formula, so none was compared."], "structure": {"cell": {"a": 4.204, "c": 16.824}, "sites": [["Y", "1a", 0, 0, 0], ["Y", "2g", 0, 0, 0.255], ["Sc", "1b", 0, 0, 0.5], ["Ga", "1c", 0.5, 0.5, 0], ["Ga", "1d", 0.5, 0.5, 0.5], ["Ga", "2h", 0.5, 0.5, 0.2513], ["Ga", "4i", 0, 0.5, 0.1272], ["Ga", "4i", 0, 0.5, 0.3822]], "relaxed_in": "r²SCAN", "before_relaxation": {"source": "a calculated one from the Alexandria database", "space_group": "P4/mmm", "cell": {"a": 4.243, "c": 17.024}, "sites": [["Y", "1a", 0, 0, 0], ["Y", "2g", 0, 0, 0.2555], ["Sc", "1b", 0, 0, 0.5], ["Ga", "1c", 0.5, 0.5, 0], ["Ga", "1d", 0.5, 0.5, 0.5], ["Ga", "2h", 0.5, 0.5, 0.2511], ["Ga", "4i", 0, 0.5, 0.1274], ["Ga", "4i", 0, 0.5, 0.3821]]}}, "values": {"formation_energy_eV_per_atom": -0.526, "energy_above_hull_meV_per_atom": 44, "cohesive_energy_eV_per_atom": 3.68, "band_gap_eV": 0.0, "states_at_fermi_level_per_eV_per_atom": 0.42, "unenhanced_sommerfeld_coefficient_mJ_per_K2_per_mol_of_atoms": 1.0, "density_g_per_cm3": 6.41, "volume_Å3_per_atom": 18.58, "magnetic_order": "none", "dimensions_of_bonding": 3, "is_polar": false, "nearest_neighbours_Å": {"Ga–Ga": 2.89, "Sc–Ga": 2.89, "Y–Ga": 2.97}, "neighbours": {"Y1 and Y2": "12 Ga at 2.97 to 3.01 Å [cuboctahedron]", "Sc": "12 Ga (8 at 2.89 and 4 at 2.97 Å) [cuboctahedron]", "Ga1 and Ga3": "4 Y at 2.97 Å and 8 Ga at 2.96 to 3.04 Å [cuboctahedron]", "Ga2": "8 Ga at 2.89 Å and 4 Sc at 2.97 Å [cuboctahedron]", "Ga4": "8 Ga (2 at 2.96, 4 at 2.97 and 2 at 3.00 Å) and 4 Y (2 at 3.00 and 2 at 3.01 Å) [cuboctahedron]", "Ga5": "2 Sc at 2.89 Å, 8 Ga (2 at 2.89, 4 at 2.97 and 2 at 3.04 Å) and 2 Y at 3.00 Å [cuboctahedron]"}, "lowest_mixture_of_other_formulas": [{"formula": "Y3Ga8", "space_group": "C2/m", "share_of_atoms": 0.619, "formation_energy_eV_per_atom": -0.64, "structure_is_by_analogy": true}, {"formula": "ScGa3", "space_group": "Pm-3m", "share_of_atoms": 0.25, "formation_energy_eV_per_atom": -0.513, "structure_is_from": "the Materials Project"}, {"formula": "YGa6", "space_group": "P4/nbm", "share_of_atoms": 0.131, "formation_energy_eV_per_atom": -0.345, "structure_is_from": "the Materials Project"}], "energy_above_that_mixture_meV_per_atom": 44}, "notes_on_the_results": {"notes": ["The relaxed crystal is itself among the listed phases, one from Alexandria.", "No moments survive from a start with parallel spins."]}, "run_times": {"relaxation_and_ground_state": ["The learned potential PET-MAD, first guess at the structure, which DFT may not use (16 atoms): 12 s on 4 vCPUs (AMD EPYC).", "r²SCAN single point, 3 runs (16 atoms): from 8 s (144 k-points, light settings) to 16 s (144 k-points, spin-polarised, light settings) on 4 vCPUs (AMD EPYC), summing to 36 s.", "r²SCAN single point (16 atoms, 726 k-points): 13 s on 16 vCPUs (Intel Xeon).", "r²SCAN relaxation (16 atoms, 243 k-points, 5 steps): 12 s on 16 vCPUs (AMD EPYC).", "r²SCAN single point with band energies (16 atoms, 196 k-points, bands at 100 k-points): 14 s on 16 vCPUs (AMD EPYC).", "Together these used 14 vCPU-minutes."]}}